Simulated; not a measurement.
{"formula": "Mg2SnO4", "space_group": "P4_122", "property": "Seebeck coefficient against doping and temperature", "of": {"carriers": "holes"}, "method": {"name": "Boltzmann equation at a constant relaxation time, on HSE06's bands with spin–orbit coupling, as our own script fitted them to its levels and r²SCAN's", "program": "The DFT code and BoltzTraP2 26.3.1", "known_error": "In our only tests with gaps over 1 eV in r²SCAN, on three oxides and TiCoSb, whose gaps reach 2.2 eV, it fell short of all 14 measured coefficients, typically by a third."}, "notes": ["BoltzTraP2 interpolated the bands from 80 k-points that symmetry leaves distinct, and misses further points near the edges by about 4 meV.", "Each mass is that of one parabolic band with as many holes and the same conductivity or Seebeck coefficient.", "The values without an axis are for grains of all orientations side by side.", "While one sign of carrier conducts, the coefficient depends on how the relaxation time changes with energy, and not on its length. The second set of values has scattering in proportion to the density of states, which in doped crystals missed measurements by more, nearly always falling short, and sometimes had the wrong sign.", "Doping only moves the Fermi level in the static crystal's bands, which is crude at 10²¹ per cm³. Phonon drag and polarons are left out, and whether the crystal can be so doped or so heated isn't calculated.", "The remaining notes are on the crystal's structure and ground state.", "The gap in r²SCAN is typically 20 to 30% too narrow, by our tests."], "caution": "Some of these results are doubtful; see the notes after them.", "structure": {"cell": {"a": 6.113, "c": 8.635}, "sites": [["Mg", "4a", 0, 0.2326, 0], ["Mg", "4c", 0.251, 0.251, 0.375], ["Sn", "4b", 0.5, 0.2343, 0], ["O", "8d", 0.0132, 0.2532, 0.7578], ["O", "8d", 0.2552, 0.4782, 0.9905]], "relaxed_in": "r²SCAN", "starting_structure": "a calculated one from the Alexandria database"}, "values": {"net_doping_per_cm3": [1e+18, 1e+19, 1e+20, 1e+21], "seebeck_coefficient_microvolt_per_K": {"300 K": [682, 483, 288, 112], "600 K": [786, 588, 391, 202], "900 K": [850, 651, 453, 260]}, "seebeck_coefficient_with_scattering_by_density_of_states_microvolt_per_K": {"300 K": [620, 421, 226, 45], "600 K": [717, 519, 321, 128], "900 K": [779, 581, 383, 188]}, "seebeck_coefficient_by_axis_microvolt_per_K": {"a": {"300 K": [678, 480, 284, 105], "600 K": [774, 576, 378, 188], "900 K": [835, 637, 439, 245]}, "c": {"300 K": [705, 507, 314, 159], "600 K": [844, 646, 449, 262], "900 K": [899, 701, 503, 308]}}, "conductivity_over_relaxation_time_1e18_per_ohm_m_s": {"300 K": [0.012, 0.12, 1.1, 8.4], "600 K": [0.0058, 0.058, 0.57, 4.9], "900 K": [0.0037, 0.037, 0.36, 3.3]}, "conductivity_over_relaxation_time_by_axis_1e18_per_ohm_m_s": {"a": {"300 K": [0.015, 0.15, 1.5, 11], "600 K": [0.0072, 0.071, 0.7, 5.9], "900 K": [0.0043, 0.043, 0.42, 3.8]}, "c": {"300 K": [0.0042, 0.042, 0.41, 3.4], "600 K": [0.003, 0.03, 0.3, 2.8], "900 K": [0.0025, 0.025, 0.24, 2.4]}}, "fermi_level_below_the_valence_band_top_eV": {"300 K": [-0.15, -0.09, -0.03, 0.05], "600 K": [-0.37, -0.25, -0.13, 0.0], "900 K": [-0.62, -0.44, -0.26, -0.08]}, "conductivity_mass_in_electron_masses": {"300 K": [2.4, 2.4, 2.5, 3.3], "600 K": [4.9, 4.9, 5.0, 5.8], "900 K": [7.7, 7.7, 7.8, 8.4]}, "seebeck_mass_in_electron_masses": {"300 K": [4.3, 4.3, 4.3, 4.1], "600 K": [4.8, 4.8, 4.8, 4.9], "900 K": [5.2, 5.3, 5.3, 5.3]}, "highest_power_factor_over_relaxation_time_1e10_W_per_m_K2_s": {"300 K": 13, "600 K": 20, "900 K": 23}, "doping_at_that_power_factor_per_cm3": {"300 K": 4e+20, "600 K": 1e+21, "900 K": 1e+21}, "seebeck_coefficient_at_that_power_factor_microvolt_per_K": {"300 K": 174, "600 K": 202, "900 K": 260}, "gap_of_these_bands_eV": 4.75}, "ground_state": {"method": "r²SCAN", "program": "dft", "energy_above_hull_meV_per_atom": 0, "magnetic_order": "none"}, "notes_on_the_results": {"notes": ["The bands are r²SCAN's, corrected by a fit to HSE06's own levels at 48 k-points. Near the edges the fit misses a point that is left out of it by about 9 meV, on average.", "The bands have a gap of 4.75 eV, against a gap of 3.77 eV in r²SCAN with spin–orbit coupling.", "Within 0.3 eV of their top, the valence bands have maxima at X (2 valleys), at R (2 valleys, 0.09 eV lower), at Z (one valley, in one spin–orbit branch, 0.12 eV lower), at Γ (one valley, shared by 3 bands, 0.13 eV lower) and further off at other points. Near the valence band's top the fit misses one of HSE06's own levels by 54 meV, so a valley there may be only the fit's, and the holes' masses and coefficients may be well off. Valleys with a barrier of under 15 meV between them count as one. Where the coupling parts the spins, a valley that is named for a point may lie beside it.", "The highest power factor is sought among the dopings of 10¹⁷ to 10²¹ per cm³ that give the coefficient the carriers' own sign, and leave the Fermi level within 0.5 eV of the gap. At 600 and 900 K it is still rising at one of those limits."]}, "run_times": {"this_property": ["r²SCAN+SOC single point with band energies, 5 runs (28 atoms, 36 k-points): from 20 s (bands at 6 k-points) to 71 s (bands at 71 k-points) on 16 vCPUs (AMD EPYC), summing to 2.9 min.", "Gaussian-process model of a hybrid's correction to the bands, 4 runs: 1 to 2 s each on 4 vCPUs (AMD EPYC), summing to 7 s.", "HSE06+SOC single point with band energies, 7 runs (28 atoms, 18 k-points, bands at 6 k-points, light settings): 1.9 to 3.8 min each on 32 vCPUs (AMD EPYC), summing to 19 min.", "BoltzTraP2, band interpolation and Boltzmann transport (28 atoms, 50 bands, 80 irreducible k-points): 8 s on 4 vCPUs (AMD EPYC).", "BoltzTraP2, band interpolation and search for valleys (28 atoms, 50 bands, 80 irreducible k-points): 3 s on 4 vCPUs (AMD EPYC).", "Together these used 11 vCPU-hours."]}}